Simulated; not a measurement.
{"formula": "Ti5Si3", "space_group": "P6_3/mcm", "property": "lattice thermal conductivity", "of": {"temperature_K": 600}, "method": {"name": "the phonons' Boltzmann equation with three-phonon, four-phonon and isotope scattering but none by electrons, and wave-like tunnelling between branches, on forces from r²SCAN", "program": "The DFT code, phono3py 4.13 and FourPhonon 1.3, with our own scripts for the force constants", "known_error": "In our test on six metals, against the lattice's part in published calculations that have the electrons' scattering, three came within 15% and three were about 2 to 4 times too high, and four carbides and nitrides that we checked for their high values were 4 to 9 times too high."}, "notes": ["The conductivity is a mean over directions, for the perfect lattice as it is at 0 K, whether or not that survives to this temperature.", "The force constants were fitted to the forces in 54 randomly displaced supercells, without the long-range forces of Born charges, which need a gap.", "In r²SCAN the crystal has no gap, or one of under 0.1 eV. Heat that electrons carry, which is most of a good metal's, is left out, and so is their scattering of phonons. In our test, InAs, InSb and black phosphorus, whose calculated gaps are under 0.1 eV, came within 13% of their measured conductivities. Cu, TiC and θ-TaN came within 15% of the lattice's part in published calculations that have that scattering, but W was 4 times as high. Al was about 2 to 3.5 times as high as published even without it.", "The strongest bonds set the cubic forces' share, which says little of a loosely held atom.", "The carriers' medians are weighted by the heat that each mode carries, and that of the free path needn't be the product of the other two. These medians follow whichever modes still carry the heat, so more scattering can raise them.", "Branches are counted from the lowest at each wavevector.", "The phonons' mesh has 441 wavevectors, and a listed mode's share of the heat is that of all its equivalent wavevectors together. The modes nearest Γ also stand for the longer waves that the mesh misses, so their shares, and those of the lowest frequencies, depend on the mesh.", "Tunnelling between branches is in the conductivity, and is left out of the shares of the heat and of the medians. Tunnelling isn't calculated again for any figure in grains, with one isotope or without four-phonon scattering.", "The grains' walls are taken to scatter every phonon.", "The heat capacity and the diffusivity too are the vibrations' alone.", "The supercells' electrons are smeared by 0.2 eV, which weakens any anomaly that comes from the Fermi surface.", "Wavevectors q are in the reciprocal axes of the conventional cell."], "values": {"conductivity_W_per_m_K": 7.6, "conductivity_by_axis_W_per_m_K": {"a": 6.7, "b": 6.7, "c": 9.3}, "isotopically_pure_conductivity_W_per_m_K": 7.8, "conductivity_in_100_nm_grains_W_per_m_K": 5.7, "lattice_thermal_diffusivity_mm2_per_s": 2.9, "isochoric_heat_capacity_MJ_per_m3_K": 2.6, "heat_carriers": {"median_free_path_nm": 22, "median_speed_km_per_s": 4.0, "median_lifetime_ps": 5.5, "percent_of_heat_capacity_that_carries_half_the_heat": 1.3}, "frequency_below_which_heat_is_carried_cm-1": {"50%": 108, "90%": 256}, "percent_of_heat_by_frequency_cm-1": {"0 to 50": 12, "50 to 100": 33, "100 to 150": 24, "150 to 200": 13, "200 to 250": 7, "250 to 300": 5, "300 to 350": 4, "over 350": 1}, "percent_of_heat_by_branch": {"1": 20, "2": 20, "3": 20, "4": 4, "5": 6, "6": 2, "7 to 48": 28}, "modes_that_carry_the_most_heat": [{"branch": 3, "at": "q = (1/7, 0, 1/9)", "equivalent_wavevectors": 12, "frequency_cm-1": 79, "speed_km_per_s": 7.2, "lifetime_ps": 12, "percent_of_heat": 6.1}, {"branch": 3, "at": "q = (1/7, 0, 0)", "equivalent_wavevectors": 6, "frequency_cm-1": 60, "speed_km_per_s": 7.9, "lifetime_ps": 17, "percent_of_heat": 6.0}, {"branch": 2, "at": "q = (1/7, 0, 0)", "equivalent_wavevectors": 6, "frequency_cm-1": 35, "speed_km_per_s": 4.7, "lifetime_ps": 29, "percent_of_heat": 3.6}, {"branch": 1, "at": "q = (1/7, 0, 1/9)", "equivalent_wavevectors": 12, "frequency_cm-1": 48, "speed_km_per_s": 4.5, "lifetime_ps": 15, "percent_of_heat": 3.0}, {"branch": 2, "at": "q = (1/7, 0, 1/9)", "equivalent_wavevectors": 12, "frequency_cm-1": 53, "speed_km_per_s": 5.0, "lifetime_ps": 11, "percent_of_heat": 2.8}, {"branch": 1, "at": "q = (1/7, 0, 0)", "equivalent_wavevectors": 6, "frequency_cm-1": 34, "speed_km_per_s": 4.6, "lifetime_ps": 22, "percent_of_heat": 2.7}, {"branch": 3, "at": "q = (0, 0, 1/9)", "equivalent_wavevectors": 2, "frequency_cm-1": 58, "speed_km_per_s": 7.8, "lifetime_ps": 15, "percent_of_heat": 1.8}, {"branch": 3, "at": "q = (1/7, 1/7, 0)", "equivalent_wavevectors": 6, "frequency_cm-1": 101, "speed_km_per_s": 7.1, "lifetime_ps": 8.5, "percent_of_heat": 1.8}], "heat_capacity_weighted_anharmonic_linewidth_percent_of_frequency": 1.1, "cubic_forces_at_classical_thermal_displacements_percent_of_harmonic": 18, "four_phonon_percent_of_heat_carrying_phonons_scattering": 8, "tunnelling_percent_of_conductivity": 6}, "structure": {"cell": {"a": 7.446, "c": 5.109}, "sites": [["Ti", "4d", "1/3", "2/3", 0], ["Ti", "6g", 0.2505, 0, 0.25], ["Si", "6g", 0.608, 0, 0.25]], "relaxed_in": "r²SCAN", "starting_structure": "a measured one from the Crystallography Open Database"}, "ground_state": {"method": "r²SCAN", "program": "dft", "energy_above_hull_meV_per_atom": 0, "magnetic_order": "none"}, "notes_on_the_results": {"notes": ["The conductivity would be 9% higher without four-phonon scattering, and 1% lower in the relaxation-time approximation.", "Our own correction for the longest sound waves, which phono3py's mesh samples poorly, gives 12% of the conductivity.", "A separate calculation of its harmonic spectrum, by frozen waves, found no imaginary mode at its own wavevectors."]}, "run_times": {"this_property": ["Drawing of randomly displaced supercells: 1 s on 4 vCPUs (Intel Xeon).", "r²SCAN single point, 58 runs: from 22 s (48 atoms, 24 k-points) to 5.5 min (80 atoms, 16 k-points) on 16 vCPUs, summing to 90 min.", "phono3py and FourPhonon, phonon Boltzmann transport with three-phonon scattering and randomly sampled four-phonon processes, after a fit of force constants to given forces (16 atoms, 441 three-phonon q-points): 1.7 min on 16 vCPUs (AMD EPYC).", "Together these used 25 vCPU-hours."]}}